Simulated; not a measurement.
{"title": "F• breaking the Si–Si dimer bond of (*O)₂(*SiF)SiF, on Si(100)-(2×1), with one F on each dimer atom", "sort": "a radical's attack on a dimer bond", "process": "chemical etching, by neutral molecules or atoms in a vacuum, with no ions, light or solvent", "equation": "(*O)₂(*SiF)SiF + F(g) → (*O)₂SiF₂ + *SiF•", "notation": "A star marks an atom that is bound to the rest of the solid, a dot a dangling bond, and (g) one molecule or atom in the gas.", "surface": "Si(100)-(2×1), with one F on each dimer atom. An O atom was put into each of two of the reacting atom's bonds to the solid.", "molecules": ["F, fluorine atom"], "series": [{"series": "A radical breaks one of a surface atom's bonds (the etchant: F; the surface: Si(100)-(2×1), with one F on each dimer atom; the site: 1; the atom's end groups: F; the atom's bonds to the solid: 3; the atom that the radical attacks: the reacting one; the O atoms in its back bonds: 2; the kind of bond: one to the solid)", "what_changes": "the bond", "here": "to *SiF (a dimer bond)"}, {"series": "A radical breaks one of a surface atom's bonds (the etchant: F; the surface: Si(100)-(2×1), with one F on each dimer atom; the site: 1; the bond: to *SiF (a dimer bond); the atom's end groups: F; the atom's bonds to the solid: 3; the atom that the radical attacks: the reacting one)", "what_changes": "the O atoms in its back bonds", "here": "2"}, {"series": "A radical breaks one of a surface atom's bonds (the etchant: X; the surface: Si(100)-(2×1), with one X on each dimer atom; the site: 1; the bond: to *SiX (a dimer bond); the atom's end groups: X; the atom's bonds to the solid: 3; the atom that the radical attacks: the reacting one; the O atoms in its back bonds: 2)", "what_changes": "the halogen X", "here": "F"}], "method": {"slab": "The slab was cut from the bulk crystal, with 7 atomic layers and an H-capped back. The lowest 2 layers and their H are held. For this record DFT relaxed all but the 32 held atoms of the slab's 82 (Si₅₆H₁₆O₂F₈), in a periodic cell of 10.87 by 10.87 Å at 90° (1.18 nm²) that is 27.5 Å high.", "dft": "Plane-wave PAW DFT, with a cutoff of 570 eV (around which the plane waves fade out), a 2×2 mesh of k-points shifted from Γ by 0.5 and 0.5 of a step, Gaussian smearing of 0.01 eV and a dipole correction. Each gas is one molecule in a box, at the same cutoff. Structures were converged on r²SCAN+rVV10's own forces, to 0.03 eV/Å unless a doubt says otherwise, by our optimiser, in which a learned potential only chooses the next point. Each energy is then a single point with a search for lower electronic states, magnetic ones included. The values in HSE06-D3(BJ), rev-vdW-DF2, RPBE and ωB97M-V are such single points on r²SCAN+rVV10's structures, and not those methods' own minima or saddles. RPBE has no dispersion term, so can put a state that dispersion binds, as it does a large adsorbed molecule, far too high.", "search": "Paths were searched with the potential PET-MAD (PET-MAD-S 1.6, learned from r²SCAN without spin), with D3(BJ) added. From 1 choice of reacting atoms it relaxed 98 poses with the bonds half made, tried to climb from 6 of them to saddles, and drove the bonds from 10 other starts, and found 11 paths, repeats included. The lowest paths, if any, were then tried in DFT. A lower path, or another reaction altogether, may exist. Any barrier between the gas and the path's start wasn't searched for in DFT. Beside those counts, a second search from 23 new starts, with another learned potential, offered DFT no further path. Paths that begin after some other reaction were refused. The lowest product was also sought by a second search, from new starts. Products with no other broken bond were also sought from every side of the bond. DFT's best path from those searches strayed from the named mechanism, with its top at -2.91 eV from the reactants apart in r²SCAN+rVV10. In a further try DFT led the etchant to the bond along 5 open lines, which PET-MAD had helped to choose. On a line, one of the etchant's atoms was held near points 0.2 Å apart while the rest relaxed roughly, and was then let go. Saddles were sought freely from the humps of any line that ended as asked. Of 5 starts, 5 gave the step's new bonds with no other change, and none took the etchant to another atom or bond. The path that is given came from that try.", "clusters": "A value “on a cluster” is the slab's in ωB97M-V, plus the named method's less ωB97M-V's on H8F3O2Si4, which is cut from each structure around the reacting atoms, with H on its 8 cut bonds. A gas is its own cluster. Those runs are the DFT code's, all-electron and scalar-relativistic, with the functionals in x2c-TZVPPall with added diffuse functions, and with no counterpoise correction. CCSD(T) is on restricted Hartree–Fock orbitals, with a frozen core and frozen natural orbitals, in x2c-TZVPPall, and MP2 adds the step to x2c-QZVPPall with diffuse functions, without extrapolating. Whatever the cluster leaves out, such as most of a molecule's binding by dispersion, stays the hybrid's. As a test of the cut, the change from r²SCAN+rVV10 to ωB97M-V in the reaction energy differs by 0.05 eV between cluster and slab, or 1% of that value.", "zero_point_terms": "They are harmonic, from the vibrations of 9 atoms at and around the reacting bonds, with all the others held.", "warnings": "The optimiser's points go through the program's interface for dynamics, which can warn of a trajectory's energy whenever the search jumps to an unrelated structure. A real change of electronic state at a given structure shows against its single point, and is then listed as a doubt."}, "known_errors": ["For five abstractions of H from silanes and germane by H or Br atoms in the gas, whose measured activation energies are 0.03 to 0.22 eV, r²SCAN+rVV10 and HSE06-D3(BJ) gave no barrier, and CCSD(T) on r²SCAN+rVV10's paths was 67% too low, so all missed our mark. The highest step of one atom's removal didn't predict the measured activation energies of eight whole etches of Si and SiO₂, and missed our mark. Three of those, all by halogens or their atoms, had a stage for which no path to a stable product was found, and the other five were off by 0.8 eV on average (about 80%).", "In a random 44 steps with a whole barrier, a harder search from another seed moved that by a mean 0.04 eV (3%), and lowered no highest saddle by over 0.05 eV, but in two it found only a barrier 0.3 or 0.5 eV (5 or 48%) higher. Of eight with a partial or stray path, it lowered one by 1.05 eV (75% of those barriers' mean). Of 11 with no barrier, it gave a saddle in one. ", "Energies are electronic ones, extrapolated to no smearing, with no zero-point, thermal or entropy terms and no spin–orbit coupling. They hold for this slab and coverage, and the slab's size wasn't varied for this case."], "doubts": ["Semilocal DFT spreads an unpaired electron too widely, which usually lowers a radical's barriers, and can remove them."], "reacting_bonds": {"mechanism_searched": "The radical binds to the reacting Si atom, and the bond parts. An attack on the bond's other atom is another step.", "site_and_mechanism": "directly", "bonds_to_form": ["Si49–F83"], "bonds_to_break": ["Si49–Si52"]}, "outcome": "No barrier was found along this path. DFT followed it to the reacted state. It starts 0.19 eV below the reactants apart, with the gas's nearest atom 2.8 Å from one of the surface's. The etchant was led in along one line, and was let go 2.2 Å from the atom at which it was aimed. From any point to a later one the energy rose by no more than 0.01 eV. A free etchant may well be drawn to another atom first.", "values": [{"quantity": "barrier from the path's start to its end", "definition": "No saddle was found, in r²SCAN+rVV10. The other methods didn't test that.", "eV": {"r²SCAN+rVV10": 0.0}}, {"quantity": "reaction energy", "definition": "The energy of the path's end less that of the reactants apart. It's negative where the step releases energy. The product is the minimum in which this path ends, and may not be the lowest.", "eV": {"r²SCAN+rVV10": -4.44, "CCSD(T) on a cluster": -4.35, "HSE06-D3(BJ)": -4.19, "rev-vdW-DF2": -4.5, "RPBE": -3.96, "ωB97M-V": -4.31}, "agreement": "The slab's 4 methods with dispersion agree on the sign, and span 0.31 eV, or 7% of r²SCAN+rVV10's value. RPBE, without dispersion, has the same sign as r²SCAN+rVV10.", "zero_point_term_to_add_eV": {"r²SCAN+rVV10": 0.07}}], "notes": ["A separate search over sites and conformers found no product of this equation alone that lies more than 0.05 eV below this path's."], "states": {"about": "All of these are r²SCAN+rVV10's, unless a key names another method. An atom's number is its place in the cell, and a bonded neighbour is any atom within about 1.3 times the sum of the covalent radii, which at a saddle can be a mere contact. Energies count from the surface before the step, with any arriving gas far away. Bader's charges are left out where their basins were doubtful, and on a slab with covalent bonds between like atoms, where their signs can mislead. Löwdin's are on another scale, and are too positive by the electrons that their orbitals miss, as their mean shows. Atoms' moments are Hirshfeld's. A slab's gap and edges are those of the whole thin slab at its k-points, surface states and underside included, so they aren't the material's own. Those points omit Γ, so they can overstate even the slab's gap, and serve only to compare states. The dipole is the whole cell's, and is positive where its positive end is on top.", "in_order": [{"state": "the surface before the step", "is": "a minimum", "lengths_Å": {"Si49–Si52": 2.4}, "bonded_neighbours_Å": {"Si49": "F73 1.57, O81 1.61, O82 1.61, Si52 2.40", "Si52": "F76 1.60, Si44 2.36, Si43 2.36, Si49 2.40"}, "loewdin_charges_e": {"Si49": 1.55, "Si52": 0.63, "mean of all atoms": 0.05}, "gap_eV": {"r²SCAN+rVV10": 1.54, "HSE06-D3(BJ)": 2.02}, "band_edges_from_the_vacuum_eV": {"r²SCAN+rVV10": {"highest_filled": -6.76, "lowest_empty": -5.22}, "HSE06-D3(BJ)": {"highest_filled": -7.16, "lowest_empty": -5.14}}, "dipole_e_Å": -1.07}, {"state": "the arriving gas", "is": "an atom of F", "bonded_neighbours_Å": {"F83": "none"}, "loewdin_charges_e": {"F83": 0.0, "mean of all atoms": 0.0}, "moments_muB": {"molecule": 1.0, "F83": 1.0}}, {"state": "the path's start", "is": "no minimum, but the outer end of the line along which the etchant was led", "energy_eV": -0.19, "lengths_Å": {"Si49–F83": 3.85, "Si49–Si52": 2.4}}, {"state": "the path's end", "is": "a minimum", "energy_eV": -4.44, "lengths_Å": {"Si49–F83": 1.57, "Si49–Si52": 4.13}, "bonded_neighbours_Å": {"Si49": "F73 1.56, F83 1.57, O82 1.60, O81 1.60", "Si52": "F76 1.62, Si44 2.34, Si43 2.35", "F83": "Si49 1.57"}, "loewdin_charges_e": {"Si49": 1.99, "Si52": 0.69, "F83": -0.46, "mean of all atoms": 0.05}, "moments_muB": {"cell": 1.0, "Si52": 0.59}, "gap_eV": {"r²SCAN+rVV10": 1.21, "HSE06-D3(BJ)": 1.62}, "dipole_e_Å": -0.95}]}, "structures": {"about": "Positions in Å of the reacting groups and the atoms that hold them, with the vacuum along +z. The minima and saddles are r²SCAN+rVV10's. The slab is periodic in its plane, so two bonded atoms may be printed a cell apart.", "the path's start": "Si43 4.00 1.42 13.75; Si44 6.73 4.15 13.75; Si49 3.44 4.72 15.69; Si52 5.07 3.09 15.05; F73 3.41 4.76 17.26; F76 5.72 2.43 16.35; O81 1.96 4.43 15.11; O82 3.73 6.20 15.11; F83 1.14 5.73 18.61", "the path's end": "Si43 4.01 1.38 13.71; Si44 6.74 4.15 13.75; Si49 2.53 5.54 15.92; Si52 5.41 2.72 15.04; F73 3.39 5.11 17.15; F76 6.41 1.70 15.78; O81 2.43 4.34 14.87; O82 3.19 6.75 15.12; F83 1.10 5.94 16.42"}, "run_times": ["relaxations with the learned potential PET-MAD and D3(BJ) (82 atoms): 76 s on 8 vCPUs (Intel Xeon).", "r²SCAN+rVV10 relaxation, with the learned potential PET-MAD choosing the steps, 13 runs (82 to 83 atoms): 49 to 2,128 s each on 16 vCPUs (AMD EPYC, Intel Xeon).", "r²SCAN+rVV10 single point, with a search for lower electronic states, 20 runs (82 to 83 atoms): 69 to 899 s each on 16 vCPUs (AMD EPYC, Intel Xeon).", "search for the step's paths with the learned potential PET-MAD and D3(BJ) (83 atoms): 1,560 s on 16 vCPUs (AMD EPYC).", "starts for a second search with the learned potential PET-MAD and D3(BJ) (83 atoms): 149 s on 8 vCPUs (AMD EPYC).", "searches for saddles and their ends with a learned potential, and not DFT (83 atoms): 133 s on one shared H100.", "r²SCAN+rVV10 relaxation of a molecule in the DFT code, with the learned potential PET-MAD choosing the steps (1 atoms): 19 s on 8 vCPUs (AMD EPYC).", "r²SCAN+rVV10 single point of a molecule in the DFT code, with a search for lower electronic states (1 atoms): 22 s on 8 vCPUs (AMD EPYC).", "r²SCAN+rVV10 search for saddles and their ends in the DFT code, with the learned potential PET-MAD choosing the steps (83 atoms): 10,900 s on 16 vCPUs (Intel Xeon).", "search for the lowest product with the learned potential PET-MAD and D3(BJ) (83 atoms): 217 s on 16 vCPUs (AMD EPYC).", "first guesses at the step's saddles with the learned potential PET-MAD and D3(BJ) (83 atoms): 158 s on 16 vCPUs (AMD EPYC).", "relaxations with a learned potential, and not DFT (83 atoms): 29 s on one shared H100.", "checks of the proposed structures with the learned potential PET-MAD and D3(BJ) (83 atoms): 17 s on 8 vCPUs (AMD EPYC).", "rev-vdW-DF2 single point of a molecule in the DFT code, with a search for lower electronic states (1 atoms): 17 s on 8 vCPUs (AMD EPYC).", "RPBE single point of a molecule in the DFT code, with a search for lower electronic states (1 atoms): 8 s on 8 vCPUs (AMD EPYC).", "HSE06-D3(BJ) single point of a molecule in the DFT code, with a search for lower electronic states (1 atoms): 10 s on 8 vCPUs (AMD EPYC).", "rev-vdW-DF2 single point, with a search for lower electronic states, 3 runs (82 to 83 atoms): 46 to 98 s each on 16 vCPUs (AMD EPYC, Intel Xeon).", "RPBE single point, with a search for lower electronic states, 3 runs (82 to 83 atoms): 39 to 57 s each on 16 vCPUs (AMD EPYC).", "HSE06-D3(BJ) single point, with a search for lower electronic states, 3 runs (82 to 83 atoms): 17 s each on one H100.", "rev-vdW-DF2 single points on 4 structures in the DFT code, with a search for lower electronic states (83 atoms): 581 s on 16 vCPUs (Intel Xeon).", "RPBE single points on 4 structures in the DFT code, with a search for lower electronic states (83 atoms): 581 s on 16 vCPUs (Intel Xeon).", "HSE06-D3(BJ) single points on 4 structures in the DFT code, with a search for lower electronic states (83 atoms): 71 s on one H100.", "r²SCAN+rVV10 force constants by finite differences in the DFT code, 7 runs (82 to 83 atoms): 702 to 1,866 s each on 16 vCPUs (AMD EPYC, AMD EPYC 9755, Intel Xeon).", "r²SCAN+rVV10 force constants by finite differences in the DFT code (1 atoms): 24 s on 8 vCPUs (AMD EPYC).", "search for open lines to the bond with the learned potential PET-MAD and D3(BJ) (83 atoms): 1,112 s on 16 vCPUs (AMD EPYC).", "r²SCAN+rVV10 search for a direct attack in the DFT code, with the learned potential PET-MAD choosing the steps, 5 runs (83 atoms): 3,245 to 9,278 s each on 16 vCPUs (Intel Xeon).", "search for an intact product with the learned potential PET-MAD and D3(BJ) (83 atoms): 298 s on 16 vCPUs (Intel Xeon).", "ωB97M-V single point of a molecule in the DFT code, with a search for lower electronic states (1 atoms): 30 s on 8 vCPUs (AMD EPYC).", "ωB97M-V single point, with a search for lower electronic states, 2 runs (82 to 83 atoms): 52 to 53 s each on one H100.", "single points of a molecule or a capped cluster in HSE06-D3(BJ), ωB97M-V, r²SCAN+rVV10, in a triple-zeta basis, in the DFT code, 3 runs (1 to 17 atoms): 3 to 17 s each on 8 vCPUs (AMD EPYC).", "CCSD(T) of a molecule or a capped cluster in a triple-zeta basis, with MP2 in a quadruple-zeta one, in the DFT code, 2 runs (16 to 17 atoms): 115 to 145 s each on 16 vCPUs (AMD EPYC, Intel Xeon).", "CCSD(T) of a molecule or a capped cluster in a triple-zeta basis, with MP2 in a quadruple-zeta one, in the DFT code (1 atoms): 5 s on 8 vCPUs (AMD EPYC)."]}